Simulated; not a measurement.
{"material": "amorphous La₂Si₂O₇", "defect": "P in place of La", "method": "These results are calculated by density functional theory, in the hybrid HSE06 unless a key names another functional. The film is modelled by 6 periodic cells, with no surface, which were chosen from 8 for a low energy, a wide gap and few dangling bonds. First the learned potential PET-MAD-S 1.6 quenched them from the melt at about 70 K/ps, with springs to keep hot anions from pairing. r²SCAN then aged each by keeping whichever of over 100 local disturbances lowered it, and r²SCAN+rVV10 relaxed it to zero stress. Plain r²SCAN then relaxed its atoms once more. Each site is a random La atom of a cell. The film only relaxes about the defect, and isn't melted or annealed with it, so an impurity that was there during growth may be bonded otherwise. Our plane-wave PAW DFT code relaxed each charge at fixed volume and spin, first in r²SCAN (500 eV) from distorted starts and from the neighbouring charges' structures, and then in HSE06 (450 eV) from the best of those, at Γ. Spin–orbit coupling and zero-point motion are left out. Charged cells have Kumagai and Oba's correction, and vertical levels that of Gake et al., both in our own code, with the film's dielectric constants from perturbation theory in r²SCAN, at Γ in one to three of its cells.", "known_error": "In our tests, mostly on vacancies, H and main-group guests in oxides and nitrides, a site's thermodynamic level in HSE06 moved by 0.05 eV in VASP at the same structures (root mean square), by 0.2 in a cell four times as large, and by 0.2 with 60% more starts, which moved a mean of six sites by 0.1. Most hardly moved, and a few by 1 eV or more. Those starts moved HSE06's vertical levels by 0.4 eV, and formation energies in both HSE06 and r²SCAN by 0.2, apart from two sites in Si₃N₄. Where we compared them, HSE06's gaps of such cells lay from about 1.5 eV under measured ones (SiO₂ and AlN) to about 1 over (Nb₂O₅), so whether a level near an edge is in a real film's gap isn't settled.", "check_against_measurements": "In HSE06, eleven vertical levels in amorphous oxides were 0.9 eV from measured absorption, photoemission and detrapping energies (root mean square), which misses our bar of 0.6, though an absorption also has the attraction that these leave out. The error in a change was 1.2 eV, against 2.1 for predicting none. HSE06's thermodynamic levels in two silicate glasses failed against redox potentials in melts: under 80% of pairs were in order, and changes were worse than predicting none. A melt compensates each charge and these cells don't, and the errors follow the defect's charge, by about 1 eV for each unit.", "definitions": "A level is the Fermi level at which two relaxed charges are equal in energy, whatever barrier lies between them. A vertical level keeps the atoms of its first charge, and has no attraction between electron and hole. Each method's edges are its own highest filled and lowest empty levels of the same cell with nothing added. They can be tail states, and they and the film's own traps can lie on the miscoordinated atoms that a fast quench leaves. U is the level at which a charge gains an electron less that at which it loses one. It is given only at sites where every carrier is on or beside the defect, and the spin on the P changes in both steps with no bond between anions made or broken, so its mean needn't be the difference of the mean levels. A carrier counts as spread if under about half of it lies in a sphere of 15 atoms' volume. So small a cell can't hold a shallow, hydrogen-like state. A state with no unpaired electron is spin-restricted. Each method has its own state of each charge, which is the lowest that it found, except that one with a spread carrier has to be 0.7 eV lower to count, and one with a carrier trapped elsewhere 0.5 eV. Charges that weren't tried can be lower, as the film itself can trap further carriers. A bond is any contact within 0.45 Å of the covalent radii's sum that no third atom bridges at over 80°. Formation energies have the Fermi level at the method's own valence edge, and exchange atoms with black P and double hcp La. They leave out what the glass itself gained, where undoing the defect shows a gain. If the P held all the change, its formal valence would be the charge plus 3. An atom's spin or share is that in its Voronoi cell.", "charges_tried": ["+2", "+1", "0", "−1"], "site": "4 of 6", "place_angstrom": [2.42, 5.55, 10.55], "bonds_of_the_La_that_was_there_in_r2scan": "O at 2.37, O at 2.40, O at 2.49, O at 2.51, O at 2.52, O at 2.59, O at 2.85 Å", "the_host_cells_atoms_by_number_of_bonds_in_r2scan": {"La": {"7": 9, "8": 11}, "O": {"2": 6, "3": 37, "4": 27}, "Si": {"4": 20}}, "structure_before_relaxing_made_from_the_r2scan_host": {"lattice_angstrom": [[11.594, 0.433, 0.045], [0.423, 11.785, 0.27], [0.039, 0.266, 11.547]], "positions_angstrom": {"La1": [11.69, 1.93, 10.13], "La2": [5.4, 6.69, 3.81], "La3": [5.54, 3.78, 9.03], "La4": [1.68, 7.11, 2.46], "La5": [10.77, 10.12, 4.49], "La6": [8.14, 5.8, 6.64], "La7": [7.86, 1.91, 0.59], "La8": [6.94, 9.87, 1.71], "La9": [2.31, 8.51, 5.87], "La10": [8.22, 9.17, 9.61], "La11": [11.23, 7.42, 8.13], "La12": [4.3, 11.31, -0.35], "La13": [8.88, 5.69, 10.52], "La14": [5.72, 9.76, 6.34], "La15": [11.24, 1.86, 6.17], "La16": [9.52, 6.13, 2.95], "La17": [7.69, 0.69, 6.08], "La18": [2.5, 3.75, 3.77], "La19": [3.79, 1.37, 6.9], "O20": [11.83, 5.57, 4.06], "O21": [1.17, 5.06, 8.59], "O22": [5.04, 6.18, 0.65], "O23": [7.42, 1.89, 9.53], "O24": [5.51, 12.78, 9.32], "O25": [6.96, 2.61, 4.5], "O26": [6.04, 2.8, 6.89], "O27": [5.96, 5.86, 8.06], "O28": [0.39, 9.15, 11.38], "O29": [3.55, 8.46, 3.29], "O30": [6.94, 7.68, 5.48], "O31": [5.33, 1.5, 0.43], "O32": [8.02, 8.3, 3.1], "O33": [1.81, 0.94, 11.66], "O34": [9.4, 1.95, 4.73], "O35": [0.67, 3.67, 10.91], "O36": [2.05, 1.39, 5.09], "O37": [5.17, 3.83, 1.8], "O38": [0.91, 8.43, 4.11], "O39": [6.08, 4.99, 5.26], "O40": [8.93, 7.01, 8.53], "O41": [1.37, 4.0, 6.07], "O42": [10.89, 7.77, 1.8], "O43": [10.59, 5.49, 6.58], "O44": [0.71, 11.15, 8.43], "O45": [10.34, 11.55, 6.72], "O46": [8.82, 4.54, 4.57], "O47": [3.11, 2.29, 1.72], "O48": [8.54, 3.02, 2.39], "O49": [0.53, 2.5, 1.81], "O50": [6.31, 8.57, 8.31], "O51": [4.29, 7.69, 7.0], "O52": [1.46, 4.9, 1.29], "O53": [5.73, 9.53, 3.85], "O54": [9.49, 2.04, 7.83], "O55": [4.49, 10.74, 1.95], "O56": [4.0, 3.8, 10.99], "O57": [3.32, 5.77, 3.69], "O58": [3.26, 3.56, 8.01], "O59": [9.45, 9.68, 0.51], "O60": [6.91, 4.52, 11.41], "O61": [11.02, 10.83, 2.35], "O62": [8.01, 4.22, 8.55], "O63": [0.96, 11.17, 5.2], "O64": [8.16, 10.04, 5.28], "O65": [7.0, 11.34, 10.95], "O66": [2.44, 0.51, 9.03], "O67": [9.53, 3.19, 10.31], "O68": [7.12, 7.39, 10.9], "O69": [3.52, 10.73, 4.56], "O70": [10.12, 7.74, 10.82], "O71": [5.87, 11.94, 6.24], "O72": [5.31, 8.88, 0.04], "O73": [7.66, 11.35, 8.43], "O74": [1.63, 0.33, 2.7], "O75": [1.45, 7.59, 9.46], "O76": [4.32, 2.97, 4.97], "O77": [2.56, 7.76, 11.76], "O78": [3.18, 10.48, 7.41], "O79": [0.26, 9.03, 6.87], "O80": [9.88, 0.77, 11.46], "O81": [1.09, 6.57, 6.18], "O82": [2.54, 9.91, 10.04], "O83": [10.27, 9.83, 8.85], "O84": [8.49, 11.58, 1.96], "O85": [7.05, 5.7, 2.22], "O86": [4.61, 7.21, 9.77], "O87": [10.37, 4.9, 1.03], "O88": [0.79, 2.45, 7.99], "O89": [9.53, 7.72, 5.08], "Si90": [0.27, 3.86, 0.87], "Si91": [10.62, 8.49, 0.39], "Si92": [7.01, 12.23, 9.6], "Si93": [9.93, 11.14, 1.26], "Si94": [1.67, 3.8, 7.73], "Si95": [8.14, 8.49, 4.73], "Si96": [11.13, 10.62, 7.77], "Si97": [1.75, 8.6, 10.66], "Si98": [2.35, 10.9, 8.71], "Si99": [4.25, 9.9, 3.3], "Si100": [8.48, 3.08, 3.99], "Si101": [5.8, 3.42, 5.39], "Si102": [5.27, 7.3, 8.23], "Si103": [6.13, 5.0, 1.11], "Si104": [5.52, 7.63, 11.11], "Si105": [1.83, 0.02, 4.26], "Si106": [8.7, 2.83, 8.96], "Si107": [11.91, 5.7, 5.68], "Si108": [1.73, 1.4, 1.53], "Si109": [4.41, 2.76, 0.8], "P110": [2.42, 5.55, 10.55]}}, "gap_in_hse06_ev": 5.71, "gap_in_r2scan_ev": 4.49, "levels": [{"charges": "+2/+1", "above_valence_edge_in_hse06_ev": 3.99, "below_conduction_edge_in_hse06_ev": 1.73, "above_valence_edge_in_r2scan_ev": 3.05}, {"charges": "+1/0", "above_valence_edge_in_hse06_ev": 1.69, "below_conduction_edge_in_hse06_ev": 4.02, "above_valence_edge_in_r2scan_ev": 0.98}, {"charges": "0/−1", "above_valence_edge_in_hse06_ev": 4.94, "below_conduction_edge_in_hse06_ev": 0.77, "above_valence_edge_in_r2scan_ev": 4.03}, {"charges": "+2/0", "above_valence_edge_in_hse06_ev": 2.84, "below_conduction_edge_in_hse06_ev": 2.87, "above_valence_edge_in_r2scan_ev": 2.02}], "vertical_levels": [{"from_charge": "+1", "to_charge": "+2", "above_valence_edge_in_hse06_ev": 0.31, "below_conduction_edge_in_hse06_ev": 5.41}, {"from_charge": "+1", "to_charge": "0", "above_valence_edge_in_hse06_ev": 4.64, "below_conduction_edge_in_hse06_ev": 1.07}, {"from_charge": "−1", "to_charge": "0", "above_valence_edge_in_hse06_ev": 1.33, "below_conduction_edge_in_hse06_ev": 4.38}], "u_by_charge_in_hse06_ev": {"+1": -2.29, "0": 3.25}, "states_in_hse06": [{"charge": "+2", "unpaired_electrons": 0, "lowest_of_the_charges_tried_at_fermi_levels": "below 2.84 eV", "formation_energy_in_r2scan_ev": 2.16, "correction_included_in_hse06_ev": 0.15, "bonds_of_the_added_P": "O at 1.52, O at 1.53, O at 1.53, O at 1.53 Å", "unpaired_electrons_tried_in_either_method": [0], "starts": {"HSE06": 1, "r²SCAN": 7}, "largest_force_ev_per_angstrom": 0.024, "relaxed_positions_of_atoms_that_moved_over_0.15_angstrom": {"La1": [11.67, 1.26, 10.1], "La2": [5.41, 6.72, 3.99], "La4": [1.91, 7.4, 2.03], "La5": [10.86, 10.15, 4.18], "La8": [7.1, 9.76, 1.69], "La9": [2.21, 8.17, 5.5], "La10": [8.16, 9.17, 9.42], "La11": [10.91, 7.6, 7.9], "La14": [5.77, 9.74, 6.17], "La15": [11.21, 2.24, 6.36], "La16": [10.25, 6.43, 3.29], "La17": [7.81, 0.75, 6.25], "La18": [2.5, 4.0, 3.84], "La19": [3.92, 1.2, 6.79], "O20": [11.83, 4.96, 4.59], "O21": [1.79, 5.03, 8.92], "O22": [4.91, 6.54, 0.47], "O23": [7.34, 2.03, 9.61], "O24": [5.48, 12.56, 9.32], "O28": [0.41, 9.02, 10.81], "O29": [3.35, 8.84, 3.28], "O30": [7.07, 7.64, 5.41], "O31": [4.63, 2.32, -0.33], "O32": [8.72, 8.5, 3.38], "O34": [9.4, 2.35, 5.04], "O35": [0.54, 4.74, 10.98], "O36": [1.78, 1.12, 5.38], "O37": [4.66, 4.27, 1.6], "O38": [0.54, 7.79, 3.82], "O39": [5.95, 4.98, 5.36], "O40": [8.81, 7.02, 8.39], "O41": [1.57, 3.83, 6.55], "O42": [11.18, 7.69, 1.36], "O43": [10.67, 5.11, 7.02], "O44": [0.76, 11.1, 8.06], "O45": [10.54, 11.73, 6.32], "O46": [8.75, 4.81, 4.35], "O47": [2.75, 2.64, 1.59], "O48": [8.57, 2.79, 2.51], "O49": [0.2, 2.52, 1.15], "O50": [6.36, 8.57, 8.07], "O51": [4.33, 7.68, 6.75], "O52": [1.04, 4.94, 1.97], "O53": [5.77, 9.38, 3.75], "O54": [9.6, 1.93, 8.12], "O55": [4.85, 10.8, 1.88], "O56": [3.06, 4.67, 11.07], "O57": [3.12, 6.12, 3.82], "O58": [3.44, 3.12, 8.26], "O59": [9.53, 9.56, 0.32], "O60": [6.72, 4.7, 11.46], "O61": [11.32, 10.64, 2.0], "O63": [1.36, 10.53, 4.65], "O64": [8.3, 9.99, 5.57], "O65": [7.01, 11.81, 11.34], "O66": [2.2, -0.3, 9.33], "O67": [9.49, 3.19, 10.52], "O68": [7.12, 7.4, 10.73], "O69": [3.84, 11.24, 4.3], "O70": [10.11, 7.72, 10.46], "O71": [6.11, 11.92, 6.24], "O72": [5.69, 9.13, -0.27], "O73": [7.79, 11.44, 8.71], "O74": [1.42, 0.87, 2.86], "O75": [1.85, 6.84, 10.59], "O77": [2.9, 9.06, 11.6], "O78": [3.36, 10.57, 7.17], "O79": [0.23, 9.0, 6.51], "O80": [9.82, 0.63, 11.34], "O81": [1.03, 6.36, 6.42], "O82": [2.12, 8.95, 8.9], "O83": [10.19, 9.92, 8.4], "O84": [8.74, 11.38, 2.05], "O85": [6.66, 5.93, 2.25], "O86": [4.59, 7.55, 9.57], "O87": [10.1, 5.07, 1.16], "O88": [0.84, 2.47, 8.58], "O89": [9.64, 7.57, 5.6], "Si90": [0.01, 4.15, 1.03], "Si91": [10.71, 8.41, 0.03], "Si92": [7.0, 12.32, 9.8], "Si93": [10.04, 10.96, 1.14], "Si94": [1.93, 3.54, 8.12], "Si95": [8.41, 8.47, 5.0], "Si96": [11.15, 10.66, 7.36], "Si97": [1.93, 8.57, 10.46], "Si98": [2.31, 10.51, 8.37], "Si99": [4.37, 10.09, 3.24], "Si100": [8.47, 3.25, 4.03], "Si102": [5.25, 7.35, 8.06], "Si103": [5.86, 5.3, 1.03], "Si104": [5.54, 7.84, 10.88], "Si106": [8.75, 2.84, 9.13], "Si107": [11.98, 5.37, 6.13], "Si108": [1.49, 1.56, 1.43], "Si109": [3.84, 3.31, 0.59], "P110": [1.84, 5.33, 10.43]}}, {"charge": "+1", "unpaired_electrons": 1, "carriers": "on or beside the defect", "formation_energy_in_r2scan_ev": 5.21, "correction_included_in_hse06_ev": -0.05, "bonds_of_the_added_P": "O at 1.57, O at 1.58, O at 1.70, O at 1.74 Å", "atoms_with_most_spin": [{"atom": "P110", "spin": 0.51}, {"atom": "O56", "spin": 0.17, "from_the_added_atom_angstrom": 1.7, "bonds": "Si at 1.67, P at 1.74, La at 2.98 Å"}, {"atom": "O75", "spin": 0.17, "from_the_added_atom_angstrom": 1.7, "bonds": "Si at 1.68, P at 1.70, La at 2.78 Å"}], "unpaired_electrons_tried_in_either_method": [1], "starts": {"HSE06": 1, "r²SCAN": 18}, "largest_force_ev_per_angstrom": 0.016, "relaxed_positions_of_atoms_that_moved_over_0.15_angstrom": {"La1": [11.63, 1.18, 10.16], "La2": [5.42, 6.67, 4.03], "La4": [1.97, 7.28, 2.03], "La5": [10.87, 10.06, 4.25], "La8": [7.06, 9.67, 1.67], "La9": [2.21, 8.11, 5.53], "La10": [8.17, 9.16, 9.44], "La11": [11.06, 7.56, 8.14], "La13": [8.72, 5.73, 10.63], "La14": [5.81, 9.72, 6.18], "La15": [11.24, 2.19, 6.42], "La16": [10.33, 6.41, 3.31], "La17": [7.84, 0.73, 6.19], "La18": [2.49, 3.94, 3.88], "La19": [3.94, 1.17, 6.74], "O20": [11.85, 4.95, 4.67], "O21": [1.88, 4.92, 8.97], "O22": [4.81, 6.47, 0.44], "O23": [7.32, 2.0, 9.59], "O24": [5.48, 12.57, 9.28], "O28": [0.28, 9.17, 10.8], "O29": [3.34, 8.79, 3.28], "O30": [7.08, 7.62, 5.43], "O31": [4.83, 2.01, 0.0], "O32": [8.67, 8.46, 3.33], "O34": [9.47, 2.31, 5.0], "O35": [0.67, 4.61, 11.04], "O36": [1.79, 1.1, 5.38], "O37": [4.62, 4.2, 1.61], "O38": [0.57, 7.73, 3.87], "O41": [1.54, 3.75, 6.62], "O42": [11.24, 7.79, 1.4], "O43": [10.67, 5.11, 7.09], "O44": [0.78, 11.12, 8.07], "O45": [10.54, 11.67, 6.36], "O46": [8.8, 4.79, 4.36], "O47": [2.76, 2.54, 1.68], "O48": [8.53, 2.81, 2.48], "O49": [0.18, 2.5, 1.28], "O50": [6.38, 8.53, 8.08], "O51": [4.36, 7.66, 6.73], "O52": [1.03, 4.92, 2.04], "O53": [5.76, 9.33, 3.76], "O54": [9.6, 1.96, 8.17], "O55": [4.83, 10.77, 1.91], "O56": [3.19, 4.18, 10.9], "O57": [3.16, 6.05, 3.9], "O58": [3.46, 3.0, 8.22], "O60": [6.64, 4.67, 11.45], "O61": [11.15, 10.8, 2.14], "O63": [1.38, 10.46, 4.75], "O64": [8.32, 9.96, 5.52], "O65": [7.02, 11.66, 11.21], "O66": [2.19, -0.35, 9.44], "O67": [9.38, 3.24, 10.58], "O68": [7.04, 7.44, 10.78], "O69": [3.84, 11.17, 4.34], "O70": [9.99, 7.79, 10.6], "O71": [6.14, 11.9, 6.17], "O72": [5.49, 9.1, -0.2], "O73": [7.78, 11.43, 8.61], "O74": [1.39, 0.74, 2.88], "O75": [1.3, 6.87, 10.16], "O77": [2.72, 8.69, 11.61], "O78": [3.41, 10.6, 7.26], "O79": [0.24, 8.93, 6.59], "O80": [9.7, 0.69, 11.39], "O81": [1.06, 6.32, 6.51], "O82": [2.06, 8.97, 8.9], "O83": [10.22, 9.9, 8.47], "O84": [8.53, 11.44, 2.04], "O85": [6.59, 5.91, 2.22], "O86": [4.55, 7.53, 9.55], "O87": [10.15, 5.1, 1.14], "O88": [0.86, 2.36, 8.63], "O89": [9.66, 7.55, 5.53], "Si90": [0.05, 4.12, 1.04], "Si91": [10.67, 8.5, 0.11], "Si94": [1.95, 3.46, 8.2], "Si95": [8.41, 8.43, 4.96], "Si96": [11.17, 10.62, 7.41], "Si97": [1.73, 8.47, 10.42], "Si98": [2.33, 10.52, 8.43], "Si99": [4.36, 10.04, 3.25], "Si100": [8.52, 3.24, 4.03], "Si102": [5.25, 7.33, 8.06], "Si103": [5.77, 5.26, 1.02], "Si104": [5.44, 7.82, 10.9], "Si106": [8.72, 2.85, 9.17], "Si107": [11.99, 5.34, 6.22], "Si108": [1.47, 1.52, 1.49], "Si109": [3.88, 3.12, 0.63], "P110": [1.96, 5.33, 10.49]}}, {"charge": "0", "unpaired_electrons": 0, "carriers": "on or beside the defect", "lowest_of_the_charges_tried_at_fermi_levels": "above 2.84 eV and below 4.94 eV", "formation_energy_in_r2scan_ev": 6.2, "bonds_of_the_added_P": "O at 1.61, O at 1.62, O at 1.63 Å", "unpaired_electrons_tried_in_either_method": [0, 2], "starts": {"HSE06": 1, "r²SCAN": 32}, "largest_force_ev_per_angstrom": 0.041, "relaxed_positions_of_atoms_that_moved_over_0.15_angstrom": {"La1": [11.69, 1.49, 10.39], "La2": [5.39, 6.71, 4.04], "La4": [1.95, 7.3, 1.97], "La5": [10.82, 10.11, 4.16], "La6": [8.11, 5.65, 6.67], "La7": [7.88, 1.93, 0.86], "La8": [7.07, 9.66, 1.69], "La9": [2.17, 8.13, 5.45], "La10": [8.14, 9.18, 9.42], "La11": [10.97, 7.58, 7.96], "La12": [4.25, 10.92, -0.38], "La14": [5.83, 9.79, 6.15], "La15": [11.25, 2.17, 6.5], "La16": [10.29, 6.4, 3.24], "La17": [7.81, 0.82, 6.24], "La18": [2.53, 3.96, 3.81], "La19": [3.93, 1.23, 6.77], "O20": [11.82, 4.99, 4.53], "O21": [1.7, 5.02, 8.82], "O22": [4.86, 6.2, 0.25], "O23": [7.32, 1.93, 9.73], "O24": [5.42, 12.61, 9.42], "O28": [0.23, 9.24, 10.76], "O29": [3.31, 8.79, 3.26], "O30": [7.09, 7.61, 5.43], "O31": [5.6, 1.7, 1.12], "O32": [8.73, 8.46, 3.36], "O33": [1.97, 0.77, 11.82], "O34": [9.4, 2.52, 5.27], "O35": [0.5, 4.83, 10.87], "O36": [1.8, 1.11, 5.39], "O37": [4.91, 4.19, 1.87], "O38": [0.54, 7.76, 3.76], "O40": [8.86, 7.0, 8.38], "O41": [1.49, 3.77, 6.51], "O42": [11.24, 7.71, 1.27], "O43": [10.64, 5.11, 6.99], "O44": [0.72, 11.19, 7.91], "O45": [10.47, 11.7, 6.25], "O46": [8.73, 4.89, 4.31], "O47": [3.07, 2.46, 1.78], "O48": [8.86, 2.73, 2.65], "O49": [0.51, 2.51, 0.95], "O50": [6.35, 8.59, 8.05], "O51": [4.35, 7.72, 6.67], "O52": [1.16, 4.91, 1.91], "O53": [5.72, 9.35, 3.77], "O54": [9.51, 1.89, 8.15], "O55": [4.78, 10.67, 1.84], "O56": [4.23, 3.47, 11.01], "O57": [3.11, 6.1, 3.84], "O58": [3.44, 3.16, 8.13], "O59": [9.45, 9.57, 0.4], "O60": [6.96, 4.64, 11.71], "O61": [11.23, 10.7, 2.02], "O62": [8.04, 4.17, 8.7], "O63": [1.34, 10.53, 4.64], "O64": [8.3, 9.95, 5.52], "O65": [6.99, 11.34, 11.1], "O66": [2.05, -0.26, 9.4], "O67": [9.55, 3.17, 10.53], "O68": [7.07, 7.3, 10.59], "O69": [3.8, 11.2, 4.26], "O70": [9.99, 7.81, 10.49], "O71": [6.1, 11.97, 6.14], "O72": [5.51, 8.85, -0.09], "O73": [7.68, 11.46, 8.56], "O74": [1.38, 0.91, 2.89], "O75": [1.24, 7.02, 10.02], "O77": [2.71, 8.85, 11.48], "O78": [3.4, 10.72, 7.27], "O79": [0.19, 8.98, 6.47], "O80": [9.76, 0.64, 11.35], "O81": [1.02, 6.34, 6.37], "O82": [2.0, 9.09, 8.8], "O83": [10.16, 9.93, 8.36], "O84": [8.64, 11.37, 2.06], "O85": [6.6, 6.26, 2.16], "O86": [4.54, 7.54, 9.48], "O87": [10.22, 4.98, 1.19], "O88": [0.86, 2.43, 8.58], "O89": [9.67, 7.54, 5.57], "Si90": [0.15, 4.15, 0.91], "Si91": [10.66, 8.49, 0.02], "Si92": [6.96, 12.24, 9.76], "Si93": [9.94, 11.0, 1.15], "Si94": [1.91, 3.56, 8.1], "Si95": [8.42, 8.42, 4.99], "Si96": [11.11, 10.66, 7.3], "Si97": [1.68, 8.61, 10.32], "Si98": [2.24, 10.65, 8.35], "Si99": [4.33, 10.03, 3.22], "Si100": [8.55, 3.3, 4.1], "Si102": [5.25, 7.36, 8.0], "Si103": [5.92, 5.26, 1.1], "Si104": [5.49, 7.64, 10.83], "Si106": [8.7, 2.77, 9.21], "Si107": [11.95, 5.35, 6.09], "Si108": [1.76, 1.54, 1.46], "Si109": [4.5, 2.84, 0.97], "P110": [1.85, 5.54, 10.33]}}, {"charge": "−1", "unpaired_electrons": 1, "carriers": "on or beside the defect", "lowest_of_the_charges_tried_at_fermi_levels": "above 4.94 eV", "formation_energy_in_r2scan_ev": 10.23, "correction_included_in_hse06_ev": 0.29, "bonds_of_the_added_P": "O at 1.64, O at 1.65 Å", "atoms_with_most_spin": [{"atom": "P110", "spin": 0.71}], "unpaired_electrons_tried_in_either_method": [1], "starts": {"HSE06": 2, "r²SCAN": 24}, "largest_force_ev_per_angstrom": 0.045, "relaxed_positions_of_atoms_that_moved_over_0.15_angstrom": {"La3": [5.38, 3.82, 9.07], "La4": [1.77, 7.16, 2.33], "La7": [8.03, 1.85, 0.65], "La8": [6.87, 10.21, 1.79], "La12": [4.26, 11.7, -0.37], "O21": [1.33, 5.04, 8.68], "O22": [5.17, 6.09, 0.61], "O24": [5.47, 12.68, 9.17], "O26": [5.9, 2.87, 6.94], "O28": [0.52, 8.85, 11.16], "O29": [3.57, 8.46, 3.45], "O31": [5.77, 1.2, 1.39], "O43": [10.61, 5.61, 6.72], "O47": [3.22, 2.09, 1.95], "O50": [6.49, 8.55, 8.17], "O51": [4.26, 7.87, 7.12], "O52": [1.44, 4.92, 1.54], "O53": [5.71, 9.73, 3.82], "O54": [9.28, 2.05, 7.7], "O55": [4.31, 10.65, 1.85], "O56": [4.4, 2.63, 11.12], "O58": [3.21, 3.36, 7.99], "O59": [9.64, 9.66, 0.35], "O60": [6.99, 4.37, 11.46], "O61": [11.27, 10.62, 2.22], "O65": [6.93, 11.5, 10.99], "O66": [2.31, 0.47, 9.1], "O68": [7.23, 7.12, 10.72], "O72": [5.9, 8.76, 0.24], "O74": [1.45, 0.28, 2.71], "O75": [1.83, 7.19, 9.64], "O77": [2.92, 8.19, 11.94], "O78": [3.12, 10.67, 7.29], "O80": [10.06, 0.74, 11.45], "O81": [1.13, 6.59, 6.33], "O82": [2.51, 9.72, 9.72], "O84": [8.8, 11.52, 2.0], "O86": [4.75, 7.57, 9.84], "O88": [0.64, 2.51, 8.01], "Si91": [10.71, 8.39, 0.29], "Si93": [10.15, 11.04, 1.19], "Si97": [2.04, 8.5, 10.69], "Si104": [5.72, 7.57, 11.17], "Si109": [4.68, 2.36, 1.16], "P110": [2.4, 5.66, 9.77]}}]}